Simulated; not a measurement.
{"formula": "Ti3Ni2IrGa3", "space_group": "P-62m", "property": "plasma frequency and Fermi velocity", "method": {"name": "r²SCAN", "program": "The DFT code and BoltzTraP2 26.3.1", "known_error": "In our tests on 28 metals, its plasma frequencies missed the measured ones by 13% in the median and were mostly too high, most of all in the magnets Fe and FeSn, at 1.7 and 2.6 times the measured."}, "notes": ["BoltzTraP2 interpolated the bands from 168 irreducible k-points. The sums over the Fermi surface are at 300 K, without spin–orbit coupling. The plasma frequency is Drude's, unscreened. All electrons are taken to have one mean free path λ, which isn't calculated. Correlations that make electrons heavier are left out.", "These are the figures of the magnetic order that is given, and can change much with that order."], "caution": "The crystal's structure or ground state is in some doubt; see the notes after the results.", "values": {"plasma_frequency_eV": 2.33, "rms_fermi_velocity_1e5_m_per_s": 2.79, "resistivity_times_mean_free_path_1e-16_ohm_m2": 26.8, "lowest_plasma_frequency_eV": 1.31, "highest_plasma_frequency_eV": 3.6, "resistivity_times_mean_free_path_along_best_axis_1e-16_ohm_m2": 11.4, "resistivity_times_mean_free_path_along_worst_axis_1e-16_ohm_m2": 82.2, "spin_polarisation_of_current_percent": 16}, "structure": {"cell": {"a": 7.049, "c": 2.955}, "sites": [["Ti", "3f", 0.3778, 0, 0], ["Ni", "2d", "1/3", "2/3", 0.5], ["Ir", "1a", 0, 0, 0], ["Ga", "3g", 0.7003, 0, 0.5]], "relaxed_in": "r²SCAN", "starting_structure": "a calculated one from the Open Quantum Materials Database"}, "ground_state": {"method": "r²SCAN", "program": "dft", "energy_above_hull_meV_per_atom": 72, "magnetic_order": "ferromagnetic"}, "notes_on_the_results": {"notes": ["The plasma frequency is 1.31 eV in the ab plane and 3.60 along c, with a root mean square of 2.33.", "The resistivity times λ is 82.2 × 10⁻¹⁶ Ω m² in the ab plane and 11.4 along c, with a harmonic mean of 26.8.", "The mean plasma frequency is 1.78 eV for the majority spin and 1.51 eV for the minority spin, which add in squares. In these sums the two spins have 0.26 and 0.12 states per eV and atom, with root-mean-square velocities of 2.57 and 3.22 × 10⁵ m/s. With one relaxation time, the current's spin polarisation is 16%, in favour of the majority spin.", "The remaining notes are on the crystal's structure and ground state.", "DFT often gives a metal weak moments that the real one lacks, so this one's may not be real."]}, "run_times": {"this_property": ["r²SCAN single point with band energies, 3 runs (9 atoms, 833 k-points, spin-polarised): from 11 s (bands at 72 k-points) to 64 s (bands at 320 k-points) on 16 vCPUs, summing to 90 s.", "BoltzTraP2, band interpolation and Boltzmann transport, 2 runs (9 atoms, 11 bands): 5 s (72 irreducible k-points) and 6 s (168 irreducible k-points) on 4 vCPUs (AMD EPYC).", "Together these used 25 vCPU-minutes."]}}